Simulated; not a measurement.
{"formula": "K4AmF10", "space_group": "C2/m", "property": "magnetic ground state among collinear orders", "method": {"name": "r²SCAN", "program": "dft", "known_error": "On compounds of Ce, Yb and the actinides in our tests, it told rightly whether a magnet has a net moment or is an antiferromagnet in 29 of 41, and gave moments to 30 of 43 that have no magnetic order."}, "notes": ["The moments are spins alone, and a site's is that within a sphere whose radius is about 0.4 of its atom's shortest bond.", "A label such as F1 counts that element's sites, in the structure's order.", "The values with spin–orbit coupling rest on a further run, with no atom moved and the spins started along c. All the others leave it out.", "Nearly all the compounds of Am from which the hull is built are copies of like elements' compounds, so a missing competing phase is likelier than usual.", "A partly filled 5f shell has several states in r²SCAN, and a calculation can end in one that is up to 0.1 eV per atom above the lowest, with another gap and another ranking of the magnetic orders. An order of the 5f electrons can distort a crystal far more here than it really does: in our tests it strained a cubic one by 3.5%. In our tests against measurement, r²SCAN bound trivalent americium too weakly, by about 0.8 eV for each Am atom, and tetravalent by 0.4. So it can make americium divalent where it really isn't.", "The moments on americium are the spins alone, without the orbital moment, which opposes the spin and is usually as large or larger. The real moments on americium, and their order, may be quite different, or they may vanish.", "r²SCAN puts the filled 5f levels of americium too high and the empty ones too low, so the real gap may be much wider than r²SCAN's, as it was by 1.5 to 2 eV in our tests of three dioxides."], "caution": "Some of these results are doubtful; see the notes after them.", "structure": {"cell": {"a": 13.258, "b": 5.738, "c": 9.395, "beta": 133.26}, "sites": [["K", "4i", 0.2187, 0, 0.8301], ["K", "4i", 0.3923, 0, 0.5915], ["Am", "2a", 0, 0, 0], ["F", "4h", 0, 0.1746, 0.5], ["F", "8j", 0.0796, 0.2173, 0.9058], ["F", "8j", 0.1667, 0.2149, 0.2495]], "relaxed_in": "r²SCAN", "starting_structure": "a guess, made by putting other elements into another crystal's structure, with its cell estimated from like compounds, by learned potentials and a fit to DFT's volumes"}, "values": {"magnetic_order": "antiferromagnetic", "kind_of_order_is_decided_in_this_method": false, "net_moment_μB_per_formula_unit": 0.0, "site_moments_μB": {"Am": [3.8, -3.8], "F1": [0.48, -0.48]}, "with_spin_orbit": {"sizes_of_spin_moments_μB": {"Am": 3.58, "F": {"from": 0.02, "to": 0.48}}}, "without_it_on_the_same_k_points": {"sizes_of_spin_moments_μB": {"Am": 3.8, "F": {"from": 0.02, "to": 0.48}}}, "list_of_orders": [{"order": "the ground state's order (spins opposed in all of the Am–Am pairs at 5.74 Å, half at 7.22 Å and half at 7.42 Å)", "energy_meV_per_magnetic_atom": -0.8}, {"order": "parallel spins on Am with F1 opposed, with other directions of the spins on F (a net 4.0 μB per formula unit)", "energy_meV_per_magnetic_atom": -0.7}, {"order": "parallel spins on Am with F1 opposed, with other directions of the spins on F (a net 3.0 μB per formula unit)", "energy_meV_per_magnetic_atom": -0.5}, {"order": "spins opposed in none of the Am–Am pairs at 5.74 Å, all at 7.22 Å and all at 7.42 Å", "energy_meV_per_magnetic_atom": -0.4}, {"order": "parallel spins", "energy_meV_per_magnetic_atom": 0}]}, "ground_state": {"method": "r²SCAN", "program": "dft", "energy_above_hull_meV_per_atom": 18}, "notes_on_the_results": {"notes": ["By their coarse meshes of k-points, the list's energies can be several meV off.", "The lowest orders that were compared lie within 1 meV per magnetic atom of each other, so in this method the crystal would order only below about 10 K, if at all, unless other pairs of spins couple more strongly.", "The crystal's relaxation began in space group I4/m with 15 atoms in the primitive cell, and didn't keep that symmetry.", "The magnetic order is undecided, since the lowest states are too close to rank with confidence. One of them has a net moment of 4.0 μB per formula unit, and the values are for another. Spins are opposed in all of the Am–Am pairs at 5.74 Å and in half at 7.22 Å. The spins form alternating (−1 1 1) layers, 4.9 Å apart.", "This is the lowest state found from 35 collinear starts. The list's distances and energies, per Am, are from rougher runs with fewer k-points, on one structure close to the final one. With the two compared states relaxed and with the full k-points, this state lies 0.3 meV per Am below the state whose large Am spins are parallel. Spins are opposed in half of the contacts between its F₂ radicals and their nearest Am atoms, at 4.80 Å. In the list, each spin on F was started as it lies to its nearest metal spin in this state, unless it has other directions. The list leaves out further states.", "Parallel spins gain 387 meV per Am on leaving the crystal's symmetry, under which the electrons share a degenerate level's orbitals equally. That comes from filling some of those orbitals rather than others, together with the distortion, and mostly from the filling if the atoms hardly move. The comparison of the orders allows for it.", "Spin–orbit coupling, which the search of orders leaves out, splits an f shell's levels by itself, so the real crystal may gain nothing by distorting."]}}